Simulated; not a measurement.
{"formula": "MnTaTe2", "space_group": "Cmce", "property": "electric field gradients and quadrupole couplings", "method": {"name": "r²SCAN+rVV10", "program": "dft", "known_error": "In our tests on 74 crystals, none a known magnet or with a U, 83 quadrupole couplings lay typically 10% from the measured ones, but small ones can be far off, and in four salts with nearly degenerate d orbitals Fe's Mössbauer splittings were mostly 1.6 to 3 times too large."}, "notes": ["The gradients are for atoms at rest. Vzz is the tensor's principal value of largest size. A coupling is the size of eQVzz/h, for the isotope's tabulated quadrupole moment Q (Stone, IAEA, INDC(NDS)-0833, 2021). A site's number counts its element's sites in the structure's order.", "Spin–orbit coupling is left out, which can move the gradients at and beside Ta and Te. In our tests it moved some heavy elements' by next to nothing, and Bi's in Bi₂Se₃ by over half.", "The gradients are those of the magnetic state, whose order, uneven filling of the orbitals or slight distortion can give a site a gradient or an asymmetry that the structure's symmetry forbids. Where it makes a site's atoms differ, the largest is given. An NQR line leaves out the hyperfine field of that order, which would split it.", "The remaining notes are on the crystal's structure and ground state.", "r²SCAN+rVV10 can give a metal moments that are too large, or that the real one lacks, and can choose the wrong order."], "caution": "Some of these results are doubtful; see the notes after them.", "structure": {"cell": {"a": 8.261, "b": 14.883, "c": 6.285}, "sites": [["Mn", "8f", 0, 0.0665, 0.1503], ["Ta", "8d", 0.2777, 0, 0], ["Te", "8e", 0.25, 0.1638, 0.25], ["Te", "8f", 0, 0.1073, 0.7347]], "relaxed_in": "r²SCAN+rVV10", "starting_structure": "a calculated one from the Alexandria database"}, "values": {"sites": {"Mn": {"Vzz_1e21_V_per_m2": -4.29, "asymmetry": 0.97, "Vzz_axis": "along a", "isotope": "55Mn", "quadrupole_coupling_size_MHz": 34.2, "highest_NQR_line_MHz": 9.09}, "Ta": {"Vzz_1e21_V_per_m2": 18.0, "asymmetry": 0.73, "isotope": "181Ta", "quadrupole_coupling_size_MHz": 1377, "highest_NQR_line_MHz": 278}, "Te1": {"Vzz_1e21_V_per_m2": -10.1, "asymmetry": 0.29}, "Te2": {"Vzz_1e21_V_per_m2": -15.7, "asymmetry": 0.33}}}, "ground_state": {"method": "r²SCAN+rVV10", "program": "dft", "energy_above_hull_meV_per_atom": 145, "magnetic_order": "antiferromagnetic", "kind_of_order_is_decided_in_this_method": false}, "notes_on_the_results": {"notes": ["By Löwdin's projections, Mn's d orbitals hold 5.76 electrons, and dxy + dx²−y² − (dxz + dyz)/2 − dz² is −0.04, with z along the axis of Vzz. These counts move charge from anions to cations, so they compare only between sites with like neighbours, and to about 0.03 electron. A positive imbalance makes Vzz more positive, but uneven p orbitals, which aren't counted, often outweigh it.", "At Ta, Te1 and Te2, a coarser mesh of k-points may change the gradient by up to a quarter, or by 0.04 × 10²¹ V/m² where it is small.", "Where the asymmetry is near 1, Vzz's sign and axis say little.", "The remaining notes are on the crystal's structure and ground state.", "The crystal's relaxation began in space group P2_1/c with 16 atoms in the primitive cell, and ended within 0.03 Å of the higher symmetry of space group Cmce.", "The magnetic order is undecided, since the lowest states are too close to rank with confidence."]}, "run_times": {"this_property": ["r²SCAN+rVV10 single point with electric field gradients, 2 runs (32 atoms, spin-polarised): 2.2 min (105 k-points) and 3.8 min (140 k-points) on 16 vCPUs.", "r²SCAN+rVV10 single point (32 atoms, 120 k-points, spin-polarised): 5.8 min on 16 vCPUs (Intel Xeon).", "Together these used 3.1 vCPU-hours."]}}